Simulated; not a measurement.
{"formula": "BeNH", "space_group": "P4/nmm", "property": "band gap", "method": {"name": "HSE06, without phonons or spin–orbit coupling, but for the values that name the coupling", "program": "dft", "known_error": "In our tests on crystals other than halides to which it gave 4 to 6 eV, HSE06 missed 14 measured band gaps by 0.4 eV on average, nearly always too narrow, and 28 edges of absorption by as much, either way."}, "structure": {"origin_choice": 2, "cell": {"a": 3.064, "c": 4.52}, "sites": [["Be", "2a", 0.75, 0.25, 0], ["N", "2c", 0.25, 0.25, 0.179], ["H", "2c", 0.25, 0.25, 0.4032]], "relaxed_in": "r²SCAN+rVV10", "starting_structure": "a calculated one from the Open Quantum Materials Database"}, "values": {"band_gap_eV": 4.65, "gap_type": "direct", "valence_top_at": "Γ", "conduction_bottom_at": "Γ", "least_direct_gap_eV": 4.65, "band_gap_with_spin_orbit_eV": 4.65}, "ground_state": {"method": "r²SCAN+rVV10", "program": "dft", "energy_above_hull_meV_per_atom": 0, "band_gap_eV": 3.86, "magnetic_order": "none"}, "notes_on_the_results": {"notes": ["Spin–orbit coupling doesn't change the gap in r²SCAN on this structure, and so is taken not to change HSE06's."]}, "run_times": {"this_property": ["HSE06 single point with band energies (6 atoms, 108 k-points, bands at 2 k-points): 5 s on 16 vCPUs (Intel Xeon).", "r²SCAN single point, 2 runs (6 atoms): 3 s (192 k-points) and 5 s (864 k-points) on 4 vCPUs (AMD EPYC).", "r²SCAN single point with band energies, 2 runs (6 atoms, 192 k-points): 4 s (bands at 13 k-points) and 5 s (bands at 144 k-points) on 4 vCPUs (AMD EPYC).", "r²SCAN+SOC single point with band energies (6 atoms, 192 k-points, with a search for the band edges over many further k-points): 5 s on 4 vCPUs (Intel Xeon).", "Together these used 2.8 vCPU-minutes.", "Of these, the runs added for a study of the band edges with spin–orbit coupling (methods run: r²SCAN, r²SCAN+SOC) used 88 vCPU-seconds.", "A calculation may also rest on runs that weren't added for it."]}}